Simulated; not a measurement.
{"material": "amorphous Sn₅₅Zn₃₄Ga₁₁ oxide", "family": "amorphous oxide semiconductors", "design": {"base": "Sn", "second": "Zn", "second_percent": 34, "third": "Ga", "third_percent": 11, "fourth": null, "fourth_percent": 0}, "nominal_atomic_percent": {"Ga": 4.22, "O": 61.61, "Sn": 21.11, "Zn": 13.05}, "method": "One cell of this glass, which learned potentials quenched from the melt and DFT then relaxed. One cell's values scatter about the glass's. Springs kept the hot anions from pairing. So fast a quench leaves more disorder than a real glass has, and the composition may really crystallise or unmix. VASP then calculated the cells in r²SCAN+rVV10 at one k-point, without spin. A cell counts as relaxed if no force is over 0.15 eV/Å. A learned potential proposes how the ions follow a strain or a field, and directions in which it slides are pinned. That can leave one cell's modulus a fifth too high. The moduli are Voigt's averages, an upper bound. Neighbours are counted within 1.32 times the cation's usual distance to its three nearest anions, and their means are over the cations. The mean bond length averages each kind of bond's median. The formation energy is from the elements' crystals and molecules, whose runs had their own cutoff and k-meshes, with no correction. The electrons' responses are plain r²SCAN's. ε∞ is from our DFT code, by perturbation theory on a 3×3×3 mesh, with the cells as VASP had relaxed them. The ions' part of κ is VASP's, with Born charges from a finite field at one k-point. The spectrum is VASP's, of independent electrons on a 3×3×3 mesh, with the empty bands raised by HSE06's shift. Tauc's line is fitted where α is 30,000 to 200,000 per cm, and no gap is given where it ends well below the cells' lowest transitions. The index is at 633 nm, from our DFT code's ε∞, with that spectrum's dispersion.", "check_against_measurements": {"summary": "Against measurements on dense films and bulk glasses of oxides and oxynitrides, this method's mean error, and its root-mean-square error in a change, were: density 1% low and 5% (45 cases); Young's modulus 18% low and 21% (29 cases); index 1% high and 3% (34 cases); dielectric constant κ 3% low and 37% (76 cases); Tauc gap 13% low and 23% (31 cases, and 1 with no value). Over amorphous materials of all sorts, they were 1% high and 2% for 50 bond lengths, and 1% high and 13% for 53 coordination numbers. No formation energy or thermal conductivity was compared. Those cases had ε∞ from VASP's finite field at one k-point, so the index and κ with our DFT code's ε∞ haven't been compared with measurements.", "properties": {"density": {"bar": "met", "least_change_taken_as_resolved": "12%"}, "Young's modulus": {"bar": "missed, with an error in a change of 21% (23% among films), against a bar of 11% and 64% for predicting no change", "least_change_taken_as_resolved": "26%"}, "refractive index": {"bar": "missed, with an error in a change of 4.1% among films, against a bar of 3.5% and 19% for predicting no change", "least_change_taken_as_resolved": "7%"}, "dielectric constant κ": {"bar": "missed, with an error in a change of 37% (45% among films), against a bar of 15% and 90% for predicting no change", "least_change_taken_as_resolved": "57%"}, "mean bond length": {"bar": "missed, with an error in a change of 2.7% among films, against a bar of 2% and 22% for predicting no change", "least_change_taken_as_resolved": "4%"}, "mean coordination number": {"bar": "missed, with an error in a change of 13% (15% among films), against a bar of 10% and 69% for predicting no change", "least_change_taken_as_resolved": "17%"}}}, "atoms_in_the_cell": {"Ga": 4, "O": 61, "Sn": 21, "Zn": 13}, "density_g_per_cm3": 6.264, "youngs_modulus_gpa": 116.436, "mean_coordination": 5.395, "mean_bond_length_angstrom": 2.043, "formation_energy_ev_per_atom": -1.733, "static_dielectric_constant": 14.63, "refractive_index": 2.106, "bulk_modulus_gpa": 106.68, "shear_modulus_gpa": 44.168, "electronic_dielectric_constant": 4.224, "hse06_gap_between_levels_at_gamma_ev": 2.375, "failures": [], "structure_from_the_learned_potential": {"cubic_cell_side_angstrom": 10.681, "positions_angstrom": {"Ga": [[3.005, 3.743, 1.818], [9.986, 4.53, 8.463], [5.946, 3.939, 3.067], [1.847, 0.447, 4.337]], "O": [[8.531, 3.94, 5.076], [10.366, 0.797, 6.754], [0.425, 1.418, 0.044], [3.432, 7.46, 5.285], [2.692, 4.7, 7.209], [6.219, 10.649, 1.628], [2.673, 10.335, 8.801], [0.099, 6.741, 1.286], [8.708, 0.551, 9.828], [7.41, 7.722, 2.072], [1.586, 2.015, 8.12], [1.493, 1.31, 2.682], [3.48, 10.566, 3.594], [0.089, 4.187, 6.811], [5.684, 5.829, 3.946], [4.424, 2.8, 2.503], [0.589, 6.272, 5.085], [4.914, 10.674, 6.807], [2.969, 9.848, 0.846], [8.962, 4.867, 10.173], [10.197, 6.582, 8.792], [8.425, 5.297, 7.488], [0.38, 2.926, 4.637], [7.919, 6.524, 5.114], [6.31, 4.872, 1.496], [8.464, 1.219, 5.052], [5.469, 5.256, 7.035], [6.414, 2.78, 10.143], [2.536, 9.899, 5.913], [10.527, 9.289, 1.431], [3.568, 5.578, 1.662], [5.957, 8.468, 5.704], [4.564, 7.911, 8.168], [1.205, 3.97, 1.99], [0.417, 9.851, 4.479], [5.747, 9.868, 9.54], [8.078, 9.475, 4.109], [9.397, 2.681, 8.284], [6.438, 5.603, 9.568], [4.055, 4.87, 9.576], [7.737, 8.008, 7.867], [4.86, 7.861, 0.452], [4.967, 8.332, 3.301], [4.133, 2.473, 8.221], [1.962, 7.461, 7.21], [2.085, 7.815, 10.092], [10.557, 9.715, 9.03], [9.285, 0.97, 2.473], [6.998, 2.479, 2.34], [6.836, 2.752, 7.381], [9.375, 3.789, 1.793], [10.215, 8.384, 6.478], [7.71, 10.462, 7.166], [2.944, 4.69, 4.098], [2.195, 7.783, 3.084], [2.786, 1.781, 5.472], [3.037, 2.703, 0.214], [5.843, 3.335, 4.818], [8.259, 8.123, 10.399], [0.839, 4.37, 9.652], [5.811, 0.557, 4.461]], "Sn": [[6.12, 9.132, 7.627], [5.599, 3.89, 8.531], [9.593, 2.645, 6.094], [10.584, 2.504, 2.734], [2.574, 3.563, 9.01], [5.075, 5.898, 0.335], [8.135, 6.535, 9.124], [6.867, 7.722, 3.961], [6.93, 4.833, 5.775], [4.395, 9.507, 5.038], [7.444, 0.689, 3.256], [10.614, 1.079, 8.818], [3.121, 0.878, 7.296], [1.583, 4.515, 5.523], [3.763, 6.486, 3.549], [0.752, 8.072, 8.528], [1.39, 8.152, 5.338], [1.508, 8.287, 1.31], [3.837, 9.007, 9.715], [10.647, 4.897, 0.701], [9.297, 10.056, 5.681]], "Zn": [[9.76, 0.206, 0.783], [6.631, 8.932, 0.56], [9.183, 7.883, 1.495], [4.475, 9.822, 2.101], [5.612, 1.833, 1.006], [4.369, 2.024, 4.356], [2.162, 1.003, 0.769], [7.715, 3.748, 0.718], [8.587, 9.491, 8.946], [3.758, 6.435, 7.137], [7.617, 1.783, 8.9], [9.564, 6.411, 6.106], [6.568, 1.262, 6.159]]}}, "structure_relaxed_by_dft": {"cubic_cell_side_angstrom": 10.682, "positions_angstrom": {"Ga": [[3.0, 3.757, 1.829], [9.989, 4.525, 8.46], [5.944, 3.952, 3.079], [1.834, 0.462, 4.339]], "O": [[8.558, 3.924, 5.067], [10.383, 0.779, 6.751], [0.42, 1.435, 0.042], [3.431, 7.461, 5.289], [2.698, 4.696, 7.21], [6.217, 10.65, 1.63], [2.675, 10.334, 8.804], [0.107, 6.744, 1.274], [8.71, 0.542, 9.82], [7.414, 7.711, 2.084], [1.586, 2.014, 8.121], [1.491, 1.312, 2.67], [3.481, 10.587, 3.602], [0.088, 4.191, 6.797], [5.664, 5.836, 3.918], [4.421, 2.807, 2.514], [0.611, 6.264, 5.076], [4.913, 0.001, 6.808], [2.969, 9.855, 0.846], [8.952, 4.862, 10.172], [10.193, 6.578, 8.802], [8.42, 5.292, 7.486], [0.394, 2.901, 4.634], [7.911, 6.495, 5.11], [6.298, 4.863, 1.483], [8.475, 1.216, 5.049], [5.472, 5.257, 7.034], [6.411, 2.777, 10.135], [2.53, 9.903, 5.921], [10.534, 9.297, 1.427], [3.557, 5.597, 1.651], [5.954, 8.464, 5.71], [4.559, 7.92, 8.167], [1.194, 3.972, 1.982], [0.408, 9.855, 4.481], [5.745, 9.882, 9.541], [8.068, 9.466, 4.114], [9.399, 2.672, 8.277], [6.433, 5.613, 9.562], [4.048, 4.878, 9.579], [7.733, 8.008, 7.866], [4.868, 7.868, 0.451], [4.965, 8.347, 3.302], [4.137, 2.472, 8.224], [1.963, 7.459, 7.215], [2.1, 7.801, 10.103], [10.562, 9.708, 9.011], [9.281, 0.972, 2.473], [6.994, 2.482, 2.35], [6.843, 2.776, 7.368], [9.367, 3.796, 1.803], [10.206, 8.366, 6.458], [7.709, 10.467, 7.163], [2.939, 4.694, 4.076], [2.195, 7.801, 3.09], [2.779, 1.799, 5.479], [3.049, 2.704, 0.217], [5.849, 3.34, 4.835], [8.259, 8.119, 10.404], [0.841, 4.369, 9.657], [5.817, 0.556, 4.469]], "Sn": [[6.119, 9.139, 7.628], [5.595, 3.896, 8.535], [9.612, 2.627, 6.093], [10.579, 2.505, 2.728], [2.573, 3.563, 9.016], [5.073, 5.906, 0.331], [8.135, 6.536, 9.123], [6.858, 7.708, 3.969], [6.962, 4.793, 5.813], [4.393, 9.508, 5.038], [7.443, 0.693, 3.26], [10.615, 1.072, 8.816], [3.121, 0.882, 7.299], [1.599, 4.498, 5.521], [3.758, 6.498, 3.543], [0.762, 8.055, 8.549], [1.388, 8.155, 5.349], [1.512, 8.292, 1.312], [3.844, 9.014, 9.72], [10.632, 4.899, 0.7], [9.293, 10.046, 5.68]], "Zn": [[9.749, 0.211, 0.781], [6.642, 8.938, 0.568], [9.187, 7.889, 1.504], [4.47, 9.845, 2.105], [5.598, 1.849, 1.008], [4.37, 2.018, 4.356], [2.159, 1.008, 0.767], [7.715, 3.735, 0.726], [8.592, 9.48, 8.951], [3.768, 6.431, 7.135], [7.618, 1.784, 8.9], [9.572, 6.394, 6.076], [6.566, 1.264, 6.17]]}}, "run_times": ["r²SCAN response to a field in our DFT code, 4 runs (99 atoms): 27 to 31 s each on one H100."]}